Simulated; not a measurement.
{"material": "amorphous Sn₅₄Ga₃₇Si₉ oxide", "family": "amorphous oxide semiconductors", "design": {"base": "Sn", "second": "Si", "second_percent": 9, "third": "Ga", "third_percent": 37, "fourth": null, "fourth_percent": 0}, "nominal_atomic_percent": {"Ga": 13.14, "O": 64.48, "Si": 3.2, "Sn": 19.18}, "method": "One cell of this glass, which learned potentials quenched from the melt and DFT then relaxed. One cell's values scatter about the glass's. Springs kept the hot anions from pairing. So fast a quench leaves more disorder than a real glass has, and the composition may really crystallise or unmix. VASP then calculated the cells in r²SCAN+rVV10 at one k-point, without spin. A cell counts as relaxed if no force is over 0.15 eV/Å. A learned potential proposes how the ions follow a strain or a field, and directions in which it slides are pinned. That can leave one cell's modulus a fifth too high. The moduli are Voigt's averages, an upper bound. Neighbours are counted within 1.32 times the cation's usual distance to its three nearest anions, and their means are over the cations. The mean bond length averages each kind of bond's median. The formation energy is from the elements' crystals and molecules, whose runs had their own cutoff and k-meshes, with no correction. The electrons' responses are plain r²SCAN's. ε∞ is from our DFT code, by perturbation theory on a 3×3×3 mesh, with the cells as VASP had relaxed them. The ions' part of κ is VASP's, with Born charges from a finite field at one k-point. The spectrum is VASP's, of independent electrons on a 3×3×3 mesh, with the empty bands raised by HSE06's shift. Tauc's line is fitted where α is 30,000 to 200,000 per cm, and no gap is given where it ends well below the cells' lowest transitions. The index is at 633 nm, from our DFT code's ε∞, with that spectrum's dispersion.", "check_against_measurements": {"summary": "Against measurements on dense films and bulk glasses of oxides and oxynitrides, this method's mean error, and its root-mean-square error in a change, were: density 1% low and 5% (45 cases); Young's modulus 18% low and 21% (29 cases); index 1% high and 3% (34 cases); dielectric constant κ 3% low and 37% (76 cases); Tauc gap 13% low and 23% (31 cases, and 1 with no value). Over amorphous materials of all sorts, they were 1% high and 2% for 50 bond lengths, and 1% high and 13% for 53 coordination numbers. No formation energy or thermal conductivity was compared. Those cases had ε∞ from VASP's finite field at one k-point, so the index and κ with our DFT code's ε∞ haven't been compared with measurements.", "properties": {"density": {"bar": "met", "least_change_taken_as_resolved": "12%"}, "Young's modulus": {"bar": "missed, with an error in a change of 21% (23% among films), against a bar of 11% and 64% for predicting no change", "least_change_taken_as_resolved": "26%"}, "refractive index": {"bar": "missed, with an error in a change of 4.1% among films, against a bar of 3.5% and 19% for predicting no change", "least_change_taken_as_resolved": "7%"}, "dielectric constant κ": {"bar": "missed, with an error in a change of 37% (45% among films), against a bar of 15% and 90% for predicting no change", "least_change_taken_as_resolved": "57%"}, "mean bond length": {"bar": "missed, with an error in a change of 2.7% among films, against a bar of 2% and 22% for predicting no change", "least_change_taken_as_resolved": "4%"}, "mean coordination number": {"bar": "missed, with an error in a change of 13% (15% among films), against a bar of 10% and 69% for predicting no change", "least_change_taken_as_resolved": "17%"}}}, "atoms_in_the_cell": {"Ga": 14, "O": 67, "Si": 3, "Sn": 20}, "density_g_per_cm3": 5.933, "youngs_modulus_gpa": 140.606, "mean_coordination": 5.432, "mean_bond_length_angstrom": 1.99, "formation_energy_ev_per_atom": -1.909, "static_dielectric_constant": 14.467, "refractive_index": 2.041, "tauc_gap_ev": 2.57, "bulk_modulus_gpa": 122.757, "shear_modulus_gpa": 53.703, "electronic_dielectric_constant": 3.995, "hse06_gap_between_levels_at_gamma_ev": 2.262, "failures": [], "structure_from_the_learned_potential": {"cubic_cell_side_angstrom": 10.818, "positions_angstrom": {"Ga": [[10.706, 5.164, 5.049], [6.027, 0.762, 5.864], [6.406, 4.533, 7.921], [6.675, 6.588, 10.333], [7.911, 3.448, 5.546], [3.741, 2.467, 8.519], [1.54, 0.959, 2.433], [2.902, 4.717, 6.345], [3.727, 7.946, 0.492], [9.413, 6.502, 2.463], [4.817, 7.144, 7.649], [5.55, 5.254, 4.987], [9.832, 10.18, 2.44], [1.387, 2.679, 10.782]], "O": [[2.264, 2.539, 3.567], [2.373, 6.527, 5.616], [8.474, 4.944, 8.516], [6.332, 8.661, 2.765], [7.705, 1.58, 4.986], [6.983, 2.911, 7.239], [3.164, 7.962, 7.867], [0.515, 6.964, 9.257], [6.151, 10.023, 4.835], [7.674, 2.524, 2.067], [9.271, 4.699, 1.686], [4.726, 5.438, 6.735], [0.516, 8.895, 6.913], [2.521, 7.31, 3.097], [9.086, 8.505, 1.571], [2.224, 5.469, 8.042], [10.34, 6.283, 6.491], [3.623, 9.392, 10.132], [9.136, 9.82, 4.188], [6.107, 10.649, 0.162], [4.361, 0.916, 9.241], [10.771, 9.689, 10.138], [0.2, 6.202, 3.558], [8.174, 0.136, 9.551], [6.873, 8.409, 10.261], [5.467, 8.896, 7.904], [3.6, 8.805, 4.96], [1.945, 4.848, 2.416], [3.137, 2.819, 6.767], [4.877, 6.773, 4.291], [0.728, 10.184, 2.089], [3.638, 4.465, 4.589], [10.232, 1.288, 3.504], [8.632, 6.535, 10.799], [2.849, 4.097, 0.03], [2.549, 1.349, 0.83], [6.563, 3.957, 4.189], [9.409, 3.99, 4.39], [9.52, 2.57, 6.595], [2.798, 0.129, 3.716], [9.326, 10.685, 7.075], [10.495, 1.49, 8.723], [8.922, 8.129, 8.607], [0.302, 2.314, 1.434], [8.347, 2.686, 9.972], [8.26, 6.84, 3.819], [5.515, 2.334, 0.548], [0.934, 1.164, 5.87], [4.41, 3.802, 2.295], [4.862, 6.471, 0.131], [1.931, 2.781, 8.971], [0.097, 6.83, 1.317], [7.322, 5.265, 6.191], [0.157, 4.239, 10.252], [3.963, 9.32, 1.701], [5.182, 0.653, 2.418], [6.337, 6.379, 8.476], [1.079, 4.101, 6.005], [2.007, 0.151, 8.195], [4.176, 0.269, 6.505], [6.815, 4.81, 0.089], [4.924, 3.861, 8.99], [6.849, 0.374, 7.449], [8.359, 0.107, 1.534], [7.604, 8.161, 6.421], [2.323, 6.754, 0.687], [4.951, 1.88, 4.781]], "Si": [[1.431, 6.419, 2.277], [3.013, 3.933, 3.191], [3.335, 7.301, 4.501]], "Sn": [[2.955, 1.36, 5.271], [4.188, 0.284, 0.442], [4.555, 9.859, 3.54], [9.591, 0.732, 5.289], [7.226, 9.304, 1.157], [7.542, 8.568, 4.451], [4.871, 4.247, 0.219], [8.517, 6.573, 7.293], [8.438, 1.615, 8.13], [0.734, 2.553, 7.327], [5.853, 2.445, 3.037], [0.175, 10.292, 8.281], [3.72, 10.0, 8.174], [8.935, 4.568, 10.468], [7.35, 1.414, 0.315], [1.699, 5.512, 9.991], [7.365, 9.444, 8.341], [9.601, 2.98, 2.631], [1.311, 7.195, 7.301], [10.038, 7.943, 10.512]]}}, "structure_relaxed_by_dft": {"cubic_cell_side_angstrom": 10.804, "positions_angstrom": {"Ga": [[10.699, 5.172, 5.034], [6.014, 0.769, 5.861], [6.362, 4.526, 7.893], [6.675, 6.574, 10.332], [7.905, 3.447, 5.535], [3.735, 2.459, 8.503], [1.536, 0.953, 2.425], [2.909, 4.712, 6.339], [3.72, 7.934, 0.492], [9.389, 6.498, 2.454], [4.821, 7.14, 7.64], [5.57, 5.263, 4.974], [9.821, 10.159, 2.443], [1.39, 2.674, 10.768]], "O": [[2.251, 2.548, 3.58], [2.363, 6.521, 5.609], [8.496, 4.922, 8.492], [6.313, 8.637, 2.76], [7.691, 1.568, 4.963], [6.957, 2.904, 7.218], [3.159, 7.947, 7.852], [0.508, 6.949, 9.24], [6.128, 9.998, 4.843], [7.673, 2.511, 2.064], [9.27, 4.694, 1.681], [4.735, 5.42, 6.736], [0.531, 8.904, 6.898], [2.544, 7.285, 3.083], [9.065, 8.48, 1.578], [2.233, 5.465, 8.031], [10.328, 6.291, 6.479], [3.614, 9.372, 10.11], [9.108, 9.795, 4.193], [6.097, 10.631, 0.159], [4.354, 0.909, 9.23], [10.771, 9.682, 10.135], [0.205, 6.22, 3.55], [8.167, 0.133, 9.543], [6.856, 8.4, 10.242], [5.463, 8.891, 7.885], [3.557, 8.82, 4.96], [1.926, 4.833, 2.409], [3.143, 2.82, 6.748], [4.897, 6.814, 4.338], [0.738, 10.146, 2.092], [3.649, 4.488, 4.573], [10.22, 1.278, 3.503], [8.623, 6.525, 10.777], [2.849, 4.083, 0.029], [2.553, 1.348, 0.828], [6.569, 3.959, 4.165], [9.41, 3.984, 4.381], [9.492, 2.571, 6.583], [2.794, 0.14, 3.707], [9.304, 10.659, 7.072], [10.471, 1.499, 8.713], [8.921, 8.126, 8.602], [0.295, 2.304, 1.43], [8.335, 2.679, 9.961], [8.237, 6.815, 3.83], [5.511, 2.326, 0.534], [0.92, 1.165, 5.872], [4.406, 3.792, 2.288], [4.859, 6.449, 0.139], [1.925, 2.776, 8.952], [0.1, 6.825, 1.3], [7.316, 5.264, 6.174], [0.158, 4.23, 10.232], [3.957, 9.317, 1.696], [5.194, 0.648, 2.42], [6.346, 6.37, 8.471], [1.075, 4.1, 6.002], [2.002, 0.156, 8.184], [4.166, 0.278, 6.497], [6.816, 4.786, 0.089], [4.908, 3.858, 8.985], [6.84, 0.382, 7.449], [8.346, 0.099, 1.533], [7.588, 8.143, 6.423], [2.322, 6.732, 0.68], [4.936, 1.895, 4.775]], "Si": [[1.431, 6.413, 2.263], [3.009, 3.934, 3.187], [3.329, 7.307, 4.506]], "Sn": [[2.938, 1.359, 5.269], [4.183, 0.279, 0.435], [4.541, 9.848, 3.539], [9.574, 0.719, 5.285], [7.206, 9.286, 1.157], [7.513, 8.543, 4.455], [4.869, 4.237, 0.224], [8.51, 6.561, 7.298], [8.418, 1.625, 8.125], [0.717, 2.565, 7.319], [5.852, 2.438, 3.038], [0.171, 10.29, 8.276], [3.711, 9.984, 8.155], [8.927, 4.559, 10.449], [7.343, 1.404, 0.316], [1.699, 5.496, 9.97], [7.361, 9.433, 8.323], [9.591, 2.975, 2.629], [1.304, 7.194, 7.29], [10.034, 7.935, 10.5]]}}, "run_times": ["r²SCAN response to a field in our DFT code, 4 runs (99 to 104 atoms): 28 to 38 s each on one H100."]}